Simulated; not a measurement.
{"formula": "SrCuIn", "space_group": "C2/m", "property": "plasma frequency and Fermi velocity", "method": {"name": "r²SCAN", "program": "The DFT code and BoltzTraP2 26.3.1", "known_error": "In our tests on 28 metals, its plasma frequencies missed the measured ones by 13% in the median and were mostly too high, most of all in the magnets Fe and FeSn, at 1.7 and 2.6 times the measured."}, "notes": ["BoltzTraP2 interpolated the bands from 2974 irreducible k-points. The sums over the Fermi surface are at 300 K, without spin–orbit coupling. The plasma frequency is Drude's, unscreened. All electrons are taken to have one mean free path λ, which isn't calculated. Correlations that make electrons heavier are left out."], "values": {"plasma_frequency_eV": 4.02, "rms_fermi_velocity_1e5_m_per_s": 5.37, "resistivity_times_mean_free_path_1e-16_ohm_m2": 18.1, "lowest_plasma_frequency_eV": 2.83, "highest_plasma_frequency_eV": 4.74, "resistivity_times_mean_free_path_along_best_axis_1e-16_ohm_m2": 12.8, "resistivity_times_mean_free_path_along_worst_axis_1e-16_ohm_m2": 30.2}, "structure": {"cell": {"a": 12.648, "b": 4.441, "c": 5.676, "beta": 101.52}, "sites": [["Sr", "4i", 0.1164, 0, 0.321], ["Cu", "4i", 0.2141, 0, 0.8859], ["In", "4i", 0.4026, 0, 0.1877]], "relaxed_in": "r²SCAN", "starting_structure": "a calculated one from the Alexandria database"}, "ground_state": {"method": "r²SCAN", "program": "dft", "energy_above_hull_meV_per_atom": 54, "magnetic_order": "none"}, "notes_on_the_results": {"notes": ["The plasma frequency is 4.74 eV along b, 4.23 at 5° from the normal to the bc plane and 2.83 at 5° from c, with a root mean square of 4.02. On their own k-mesh, these sums have 0.56 states per eV and atom at the Fermi level.", "The resistivity times λ is 12.8 × 10⁻¹⁶ Ω m² along b, 18.2 at 4° from the normal to the bc plane and 30.2 at 4° from c, with a harmonic mean of 18.1."]}, "run_times": {"this_property": ["r²SCAN single point with band energies (6 atoms, 288 k-points, bands at 146 k-points): 28 s on 4 vCPUs (AMD EPYC).", "r²SCAN single point with band energies, 7 runs (6 atoms, 288 k-points): from 13 s (bands at 384 k-points) to 23 s (bands at 1,487 k-points) on 16 vCPUs (AMD EPYC), summing to 2.1 min.", "BoltzTraP2, band interpolation and Boltzmann transport, 4 runs (6 atoms, 4 bands): from 6 s (146 irreducible k-points) to 48 s (2,974 irreducible k-points) on 4 vCPUs (AMD EPYC), summing to 72 s.", "Together these used 40 vCPU-minutes."]}}